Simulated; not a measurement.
{"formula": "NaEuCr2O8", "space_group": "I-4m2", "property": "magnetic ground state among collinear orders", "method": {"name": "r²SCAN", "program": "dft", "known_error": "On compounds whose moments are Eu's in our tests, it told rightly whether a magnet has a net moment or is an antiferromagnet in 40 of 65, gave a net moment to 25 of the 51 antiferromagnets, and gave moments to all 6 that have no magnetic order. Its competing phases and elements may have used any of our builds. Put on one zero, their energies agreed within 0.13 meV per atom in nine of ten, but about one magnetic run in fifty ended in another state."}, "notes": ["The moments are spins alone, and a site's is that within a sphere whose radius is about 0.4 of its atom's shortest bond.", "r²SCAN puts Eu's filled 4f levels too high, which narrows the gap of a compound of divalent Eu or closes it, and its volume can be 5% too small. It also binds trivalent Eu too weakly, by about 0.6 eV for each Eu atom beyond its usual error, in our test against measurement.", "Beside the open 4f shell of trivalent Ce, Eu or Yb, the gap in r²SCAN usually opens at the 4f levels, and was 4 to 8 times too narrow in our tests on five oxides."], "caution": "Some of these results are doubtful; see the notes after them.", "structure": {"cell": {"a": 7.232, "c": 6.256}, "sites": [["Na", "2a", 0, 0, 0], ["Eu", "2c", 0, 0.5, 0.25], ["Cr", "2b", 0, 0, 0.5], ["Cr", "2d", 0, 0.5, 0.75], ["O", "8i", 0.183, 0, 0.6543], ["O", "8i", 0.3232, 0, 0.0859]], "relaxed_in": "r²SCAN", "starting_structure": "a guess, made by putting other elements into another crystal's structure, and relaxing or resizing it with learned potentials"}, "values": {"magnetic_order": "antiferromagnetic", "kind_of_order_is_decided_in_this_method": false, "net_moment_μB_per_formula_unit": 0.0, "site_moments_μB": {"Eu": [5.96, -5.96]}, "list_of_orders_from_another_structure_or_filling": [{"order": "the ground state's order (spins opposed in half of the Eu–Eu pairs at 5.99 Å, none at 6.26 Å and all at 7.21 Å)", "energy_meV_per_magnetic_atom": -142}, {"order": "parallel spins with another filling of the orbitals", "energy_meV_per_magnetic_atom": -138}, {"order": "spins opposed in all of the Eu–Eu pairs at 5.99 Å, none at 6.26 Å and none at 7.21 Å", "energy_meV_per_magnetic_atom": -137}, {"order": "spins opposed in half of the Eu–Eu pairs at 5.99 Å, all at 6.26 Å and all at 7.21 Å", "energy_meV_per_magnetic_atom": -113}, {"order": "parallel spins", "energy_meV_per_magnetic_atom": 0}]}, "ground_state": {"method": "r²SCAN", "program": "dft", "energy_above_hull_meV_per_atom": 0}, "notes_on_the_results": {"notes": ["By their coarse meshes of k-points, the list's energies can be several meV off.", "The runs in the list of orders had another structure, spin state or filling of the orbitals than the ground state, so their energies don't measure the coupling of its spins.", "Its Eu has a moment of about 6 μB, which marks it as trivalent, or nearly so. The real trivalent ion has no moment in its ground state, since its orbital moment, which is left out here, cancels its spin. r²SCAN also puts its one empty majority-spin 4f level at or just above the Fermi level, which closes any real gap or makes it far too narrow.", "The magnetic order is undecided, since the states that were compared may fill their orbitals differently. The values are for the one that ends lowest. Spins are opposed in half of the Eu–Eu pairs at 5.99 Å and in none at 6.26 Å. The spins form alternating (110) layers, 5.1 Å apart.", "This is the lowest state found from 29 collinear starts. The list's distances and energies, per Eu, are from rougher runs with fewer k-points, on one structure close to the final one. With the two compared states relaxed and with the full k-points, this state lies 119 meV per Eu below parallel spins. The list leaves out further states, from −104 up.", "In our runs on such 4f spins, the parallel order and the best opposed one mostly lie within a few meV, so a difference this large probably comes from another filling of the 4f orbitals. So the order is in doubt.", "Parallel spins gain 62 meV per Eu on leaving the crystal's symmetry, under which the electrons share a degenerate level's orbitals equally. That comes from filling some of those orbitals rather than others, together with the distortion, and mostly from the filling if the atoms hardly move. The comparison of the orders allows for it.", "Spin–orbit coupling, which the search of orders leaves out, splits an f shell's levels by itself, so the real crystal may gain nothing by distorting.", "A distortion to a lower symmetry shifts atoms by up to 0.05 Å, which is averaged out in the structure that is given. Before that averaging, Eu has 8 O at 2.36 to 2.49 Å."]}}